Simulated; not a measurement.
{"formula": "Y3Fe8Ni", "space_group": "R-3m", "property": "magnetocrystalline anisotropy and orbital moments", "method": {"name": "r²SCAN with spin–orbit coupling, in the projected form, by second variation, summed by tetrahedra, without the spins' canting", "program": "dft", "known_error": "On 20 ferromagnetic metals in our tests, given their measured structures and orders, it had the measured easy direction for 16 and the anisotropy constant within a factor of two for 10, but another order can reverse its sign. r²SCAN has no unique form for spins that can tilt. On 60 random magnets with small cells, in the DFT code but with smearing, older PAW data and coarser k-meshes, the spin–orbit part in its multicollinear form, which we trust less, differed from the projected form's by a median of 21%, and had the other sign for 6."}, "notes": ["The anisotropy is for 0 K, and includes the dipolar energy. We haven't tested the orbital moments against measurements.", "An element's sites are numbered as they come in the structure.", "The remaining notes are on the crystal's structure and ground state.", "r²SCAN puts the magnetic metals Cr, Fe and Co too low in energy beside many of their compounds, so one that has been made can seem unstable, most of all where that element is among its competing phases.", "r²SCAN can give a metal moments that are too large, or that the real one lacks, and can choose the wrong order."], "values": {"anisotropy_constant_MJ_per_m3": -0.8, "anisotropy_energy_meV_per_magnetic_atom": -0.1, "easy_plane_at_right_angles_to": "c", "direction_is_clear_of_the_k_point_error": true, "field_that_turns_it_out_of_the_plane_T": 1.7, "spin_magnetisation_T": 1.15, "orbital_moments_μB": {"spins along c": {"Y1": -0.011, "Y2": -0.005, "Fe1": 0.036, "Fe2": 0.047, "Ni": 0.049}, "spins along a": {"Y1": -0.007, "Y2": -0.006, "Fe1": 0.046, "Fe2": 0.048, "Ni": 0.052}}}, "structure": {"cell": {"a": 5.136, "c": 24.579}, "sites": [["Y", "3a", 0, 0, 0], ["Y", "6c", 0, 0, 0.1419], ["Fe", "6c", 0, 0, 0.3328], ["Fe", "18h", 0.1665, 0.8335, 0.2523], ["Ni", "3b", 0, 0, 0.5]], "relaxed_in": "r²SCAN", "starting_structure": "a calculated one from the Open Quantum Materials Database"}, "ground_state": {"method": "r²SCAN", "program": "dft", "energy_above_hull_meV_per_atom": 28, "magnetic_order": "ferromagnetic"}, "notes_on_the_results": {"notes": ["Spin–orbit coupling is added to the collinear state by second variation. In r²SCAN the spin moments within atomic spheres are Y1 −0.37, Y2 −0.41, Fe1 2.72, Fe2 2.70, Ni 0.65 μB. The magnetic atoms are taken to be those of Fe1, Fe2 and Ni.", "The spins lie in the plane at right angles to c. Along c they cost 0.104 meV per magnetic atom more, so K = −0.80 MJ/m³, to within about 0.01 from the k-points and how they are summed.", "In meV per magnetic atom, the energy along a less that along c is made of −0.098 from spin–orbit coupling in second variation with smearing, −0.004 from removing the smearing and −0.002 from the dipolar fields between the atoms (without a sample's shape). Half the change in each element's spin–orbit energy is Y +0.011, Fe −0.082, Ni −0.026. That splits what two elements cause together equally between them, and would add up to the first part if second order were exact.", "Orbital moments are means over a site's atoms, projected on orthogonalised (Löwdin) atomic orbitals, in second variation, and positive where parallel to the atom's spin.", "As a magnet it has no easy axis, and so no magnetic hardness.", "The dipolar part is summed over the spin density of the run without spin–orbit coupling. It leaves out each atom's field on itself, taking an atom to be all the points that lie nearest to it. With touching spheres as the atoms, it would be −0.001 meV per magnetic atom, in place of −0.002.", "In its projected form, r²SCAN sees the spin density only along the direction that is being tested, so a tilt of the spins away from that direction has no exchange field. Symmetry lets the spins cant when they lie along some of these directions. The projected form leaves out the energy of that canting, which can exceed the whole anisotropy, and reverse its sign.", "The finest k-mesh has 2,048 points. The directions' energies are summed on it by tetrahedra, which have no smearing but converge more slowly with the k-mesh. The density, the spin and orbital moments and the elements' shares have a Gaussian smearing of 0.1 eV. The PAW data and the cutoff, of 561 eV, are the defaults of the DFT code."]}, "run_times": {"this_property": ["r²SCAN single point (12 atoms, 256 k-points, spin-polarised): 30 s on 4 vCPUs (Intel Xeon).", "NumPy and SciPy, dipolar sum over the spin density: 7 s on 4 vCPUs (Intel Xeon).", "r²SCAN single point with force-theorem magnetic anisotropy, continued from the converged state (12 atoms, 256 k-points, 2,048-point k-mesh for the non-self-consistent bands, spin-polarised): 5.0 min on 4 vCPUs (Intel Xeon).", "Together these used 23 vCPU-minutes."]}}